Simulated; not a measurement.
{"formula": "In3AsSe6", "space_group": "P-1", "property": "point defect", "of": {"defect": "Tm on In's site", "site": ["In", "2i", 0.347, 0.6409, 0.6429]}, "method": {"name": "HSE06 supercell at one k-point, with the atoms held where r²SCAN+rVV10 left them after a search in PBEsol, and corrected for its size, with the 4f electrons of Tm held in the core, as many as Tm³⁺ has", "program": "VASP 6.6.1, with our DFT code for the band gap and the permittivities, and pydefect 0.10.1 for the correction", "known_error": "This sort of defect wasn't checked systematically, but donors' levels deeper than 0.1 eV were 0.3 eV from measured ones on average, and anion vacancies' 0.5 eV; any level at which the 4f shell of Tm gains or loses an electron is missing, and so is any charge that needs one."}, "notes": ["Charges from +2 to −2 were calculated, in a supercell of 60 atoms whose images lie 12.1 Å apart. There, at one mean-value k-point, away from Γ, VASP relaxed 20 defect structures with PBEsol, and then, with r²SCAN+rVV10, the best at each charge that the defect held. A relaxation stops, often at its first step in the second functional, once it is predicted to gain under 4 meV more in the first or 8 meV in the second, and that gain is counted. One that runs out of steps may have up to 50 meV left. The size correction (after Kumagai and Oba) uses a static permittivity of 13.2 to 18.9 by axis. Of three sites it is on the one that is lowest at a charge of 0, by 0.10 and 0.34 eV in PBEsol. Its other charges were started only there, and on another site its levels may differ.", "The 4f electrons of Tm are held in the core, so any band edge, level or trapping that they would bring is left out.", "An electron that might trap itself beside it wasn't sought. Only the nearest neighbours are listed, so longer bonds may be left out."], "caution": "The crystal's structure or ground state is in some doubt; see the notes after the results.", "structure": {"cell": {"a": 4.043, "b": 11.41, "c": 12.851, "alpha": 108.5, "beta": 92.4, "gamma": 102.27}, "sites": [["In", "2i", 0.0411, 0.1721, 0.1185], ["In", "2i", 0.2369, 0.6769, 0.2775], ["In", "2i", 0.347, 0.6409, 0.6429], ["As", "2i", 0.1261, 0.0899, 0.7663], ["Se", "2i", 0.0459, 0.192, 0.3383], ["Se", "2i", 0.2651, 0.5461, 0.4054], ["Se", "2i", 0.2572, 0.9506, 0.0939], ["Se", "2i", 0.2898, 0.3358, 0.8579], ["Se", "2i", 0.2704, 0.9144, 0.3806], ["Se", "2i", 0.3694, 0.6657, 0.8599]], "relaxed_in": "r²SCAN+rVV10", "starting_structure": "a calculated one from the Alexandria database"}, "values": {"host_band_gap_eV": 1.41, "stable_charges": [0], "transition_levels": []}, "ground_state": {"method": "r²SCAN+rVV10", "program": "our DFT code", "energy_above_hull_meV_per_atom": 35, "magnetic_order": "none"}, "notes_on_the_results": {"notes": ["VASP then ran HSE06 on two of the defect's structures and on the perfect cell, with the atoms held. Those are the states that were stable in r²SCAN or might become so, and the hybrid hasn't tested any other charge. The valence-band top is the perfect cell's highest level, moved by r²SCAN's step from its k-point to the true top, and the gap of 1.4 eV is HSE06's by our DFT code.", "The defect is neutral at every Fermi level, with no level found in the gap. No positive state was found to be stable in the gap. No negative state was found to be stable in the gap (though the crossing (0/−1) lies only 0.45 eV inside the conduction band).", "Counting from the valence-band top, the study from r²SCAN+rVV10's energies, in the same gap, has no level in the gap.", "At a charge of 0, it has 6 Se at 2.74 to 2.90 Å, where In had 6 Se at 2.69 to 2.87 Å.", "The remaining notes are on the crystal's structure and ground state.", "The crystal's relaxation moved far from the starting structure.", "The crystal's strongest bonds, judged by their lengths, formed layers before its relaxation, and now form a three-dimensional network.", "At its size, the gap in r²SCAN+rVV10 is typically 20 to 40% too narrow, by our tests, and can be under half the real one."]}, "run_times": {"this_property": ["Our DFT code, r²SCAN single point, 2 runs (20 atoms): 23 s (20 k-points) and 40 s (90 k-points) on 4 vCPUs.", "Our DFT code, r²SCAN single point with band energies, 3 runs (20 atoms, 20 k-points): from 16 s (bands at 30 k-points) to 25 s (bands at 75 k-points) on 16 vCPUs, summing to 66 s.", "Our DFT code, r²SCAN single point with band energies, 2 runs (20 atoms): 33 s (48 k-points, bands at 4 k-points) and 1.9 min (20 k-points, bands at 61 k-points) on 4 vCPUs.", "Our DFT code, HSE06 single point with band energies (20 atoms, 24 k-points, bands at 6 k-points): 3.7 min on 32 vCPUs (AMD EPYC).", "Our DFT code, r²SCAN DFPT Γ-point phonons, permittivity and Born charges with their ground state (20 atoms, 32 k-points, further k-points of its own for the field's response): 5.3 min on 16 vCPUs (Intel Xeon).", "pydefect, finite-size charge corrections, 18 runs: 2 to 3 s each on 4 vCPUs (AMD EPYC), summing to 46 s.", "Its runs, timed or not, include those on the perfect crystal, and the semilocal search for the defect's structures."]}}